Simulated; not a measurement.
{"formula": "YAlGeO5", "space_group": "Pbam", "property": "Bader charges", "method": {"name": "r²SCAN, with Bader's analysis of the density", "program": "our DFT code", "known_error": "In our tests on over 100 crystals, our DFT code's and VASP's mean charges of an element differed by 0.01 e in the median, and by about 0.3 e at most, in perchlorates, where our DFT code's match a calculation with all the electrons."}, "notes": ["Sites are numbered by element in the order of the structure's list, and are given only where an element's atoms differ by 0.05 e or more.", "A Bader charge is not an oxidation state: in a salt it's usually smaller, and in an alloy it also counts how the atoms share the space.", "Our own script averages the atoms' charges, and gives any maximum of the density on a bond between two like atoms of a non-metal or metalloid to those atoms.", "The remaining notes are on the crystal's structure and ground state.", "The gap in r²SCAN is typically 20 to 30% too narrow, by our tests."], "values": {"mean_charges_e": {"Y": 2.28, "Al": 2.59, "Ge": 2.51, "O": -1.48}, "charges_of_unlike_sites_e": {"O1": -1.35, "O2": -1.6, "O3": -1.53, "O4": -1.45}, "mean_basin_volumes_Å3": {"Y": 12.0, "Al": 3.1, "Ge": 7.1, "O": 12.5}}, "structure": {"cell": {"a": 7.242, "b": 8.335, "c": 5.611}, "sites": [["Y", "4g", 0.1427, 0.3261, 0], ["Al", "4e", 0, 0, 0.2497], ["Ge", "4h", 0.1194, 0.6441, 0.5], ["O", "4f", 0, 0.5, 0.2861], ["O", "4g", 0.1614, 0.0534, 0], ["O", "4h", 0.1542, 0.0692, 0.5], ["O", "8i", 0.1058, 0.7874, 0.2545]], "relaxed_in": "r²SCAN", "starting_structure": "a calculated one from the Materials Project"}, "ground_state": {"method": "r²SCAN", "program": "our DFT code", "energy_above_hull_meV_per_atom": 0, "magnetic_order": "none"}, "run_times": {"this_property": ["Our DFT code, r²SCAN single point with Bader charges (32 atoms, 120 k-points): 12 s on 16 vCPUs (AMD EPYC)."]}}